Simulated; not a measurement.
{"formula": "Y2CoPt", "space_group": "Pmc2_1", "property": "Bader charges", "method": {"name": "r²SCAN, with Bader's analysis of the density", "program": "our DFT code", "known_error": "In our tests on over 100 crystals, our DFT code's and VASP's mean charges of an element differed by 0.01 e in the median, and by about 0.3 e at most, in perchlorates, where our DFT code's match a calculation with all the electrons."}, "notes": ["Sites are numbered by element in the order of the structure's list, and are given only where an element's atoms differ by 0.05 e or more.", "A range is over the atoms of one site, which the magnetic order or its distortion makes unlike.", "A Bader charge is not an oxidation state: in a salt it's usually smaller, and in an alloy it also counts how the atoms share the space.", "Our own script averages the atoms' charges, and gives any maximum of the density on a bond between two like atoms of a non-metal or metalloid to those atoms.", "Electrons between the atoms, as in an electride, count as an atom's unless the density has a maximum there.", "The values leave out spin–orbit coupling.", "The remaining notes are on the crystal's structure and ground state.", "r²SCAN puts the magnetic metals Cr, Fe and Co too low in energy beside many of their compounds, so one that has been made can seem unstable, most of all where that element is among its competing phases.", "r²SCAN can give a metal moments that are too large, or that the real one lacks, and can choose the wrong order."], "caution": "The crystal's structure or ground state is in some doubt; see the notes after the results.", "structure": {"cell": {"a": 4.082, "b": 5.761, "c": 7.414}, "sites": [["Y", "2a", 0, 0.1168, 0], ["Y", "2b", 0.5, 0.3778, 0.3531], ["Co", "2a", 0, 0.3858, 0.6362], ["Pt", "2b", 0.5, 0.1292, 0.7142]], "relaxed_in": "r²SCAN", "starting_structure": "a calculated one from the Open Quantum Materials Database"}, "values": {"mean_charges_e": {"Y": 1.61, "Co": -1.14, "Pt": -2.08}, "charges_of_unlike_sites_e": {"Y1": 1.64, "Y2": 1.57, "Co": {"from": -1.17, "to": -1.1}, "Pt": {"from": -2.11, "to": -2.04}}, "mean_basin_volumes_Å3": {"Y": 16.5, "Co": 23.6, "Pt": 30.6}}, "ground_state": {"method": "r²SCAN", "program": "our DFT code", "energy_above_hull_meV_per_atom": 105, "magnetic_order": "antiferromagnetic"}, "notes_on_the_results": {"notes": ["The remaining notes are on the crystal's structure and ground state.", "In its magnetic order, a distortion shifts atoms by up to 0.06 Å, which is averaged out in the structure that is given."]}, "run_times": {"this_property": ["Our DFT code, r²SCAN single point with Bader charges (16 atoms, 288 k-points, spin-polarised): 4.2 min on 16 vCPUs (Intel Xeon)."]}}